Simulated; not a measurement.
{"formula": "GeO2", "space_group": "P4_2/mnm", "property": "effective masses", "method": {"name": "r²SCAN without spin–orbit coupling or phonons, as the bare bands' conductivity masses, averaged over each edge's carriers at 300 K", "program": "The DFT code and BoltzTraP2 26.3.1", "known_error": "In our tests against HSE06 with spin–orbit coupling, r²SCAN's mean masses were 8% off for the electrons of 12 semiconductors and 13% off for the holes of nine, which were mostly too light."}, "notes": ["A carrier's mass is the harmonic mean over directions.", "The distance to the next band is the least at one k-point, among the states within 0.1 eV of the edge.", "The remaining notes are on the crystal's structure and ground state.", "The gap in r²SCAN is typically 20 to 30% too narrow, by our tests."], "values": {"electron_mass_mₑ": 0.27, "electron_masses_by_direction_mₑ": {"in the ab plane": 0.3, "along c": 0.23}, "electron_density_of_states_mass_mₑ": 0.27, "effective_density_of_conduction_states_at_300_K_per_cm3": 3.5e+18, "conduction_bottom_at": "Γ", "distance_to_the_next_conduction_band_eV": 4.07, "hole_mass_mₑ": 1.4, "hole_masses_by_direction_mₑ": {"in the ab plane": 1.2, "along c": 1.9}, "hole_density_of_states_mass_mₑ": 1.4, "effective_density_of_valence_states_at_300_K_per_cm3": 4e+19, "valence_top_at": "Γ", "distance_to_the_next_valence_band_eV": 0.72}, "structure": {"cell": {"a": 4.411, "c": 2.87}, "sites": [["Ge", "2a", 0, 0, 0], ["O", "4f", 0.306, 0.306, 0]], "relaxed_in": "r²SCAN", "starting_structure": "a measured one from the Crystallography Open Database"}, "ground_state": {"method": "r²SCAN", "program": "dft", "energy_above_hull_meV_per_atom": 0, "magnetic_order": "none"}, "run_times": {"this_property": ["r²SCAN single point with band energies, 6 runs (6 atoms, 160 k-points): from 3 s (bands at 51 k-points) to 10 s (bands at 320 k-points) on 4 vCPUs, summing to 35 s.", "BoltzTraP2, band interpolation and Boltzmann transport (6 atoms, 2 bands, 251 irreducible k-points): 24 s on 4 vCPUs (AMD EPYC).", "Together these used 3.9 vCPU-minutes."]}}